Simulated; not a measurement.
{"formula": "Ni13Rh2", "space_group": "P-1", "property": "electric field gradients and quadrupole couplings", "method": {"name": "r²SCAN", "program": "our DFT code", "known_error": "In our tests on 74 crystals, none a known magnet or with a U, 83 quadrupole couplings lay typically 10% from the measured ones, but small ones can be far off, and in four salts with nearly degenerate d orbitals Fe's Mössbauer splittings were mostly 1.6 to 3 times too large."}, "notes": ["The gradients are for atoms at rest. Vzz is the tensor's principal value of largest size. A coupling is the size of eQVzz/h, for the isotope's tabulated quadrupole moment Q (Stone, IAEA, INDC(NDS)-0833, 2021). A site's number counts its element's sites in the structure's order.", "The gradients are those of the magnetic state, whose order, uneven filling of the orbitals or slight distortion can give a site a gradient or an asymmetry that the structure's symmetry forbids. Where it makes a site's atoms differ, the largest is given. An NQR line leaves out the hyperfine field of that order, which would split it.", "The remaining notes are on the crystal's structure and ground state.", "r²SCAN can give a metal moments that are too large, or that the real one lacks, and can choose the wrong order."], "caution": "Some of these results are doubtful; see the notes after them.", "values": {"sites": {"Ni1": {"Vzz_1e21_V_per_m2": 1.11, "asymmetry": 0.98, "isotope": "61Ni", "quadrupole_coupling_size_MHz": 4.34, "highest_NQR_line_MHz": 2.49}, "Ni2": {"Vzz_1e21_V_per_m2": 0.93, "asymmetry": 0.23, "Vzz_axis": "at 50° to its shortest bond (to Ni)", "isotope": "61Ni", "quadrupole_coupling_size_MHz": 3.64, "highest_NQR_line_MHz": 1.84}, "Ni3": {"Vzz_1e21_V_per_m2": 1.38, "asymmetry": 0.74, "Vzz_axis": "at 49° to its shortest bond (to Ni)", "isotope": "61Ni", "quadrupole_coupling_size_MHz": 5.4, "highest_NQR_line_MHz": 2.94}, "Ni4": {"Vzz_1e21_V_per_m2": -1.21, "asymmetry": 0.48, "Vzz_axis": "at 36° to its shortest bond (to Ni)", "isotope": "61Ni", "quadrupole_coupling_size_MHz": 4.72, "highest_NQR_line_MHz": 2.45}, "Ni5": {"Vzz_1e21_V_per_m2": -0.72, "asymmetry": 0.95, "Vzz_axis": "at 38° to its shortest bond (to Ni)", "isotope": "61Ni", "quadrupole_coupling_size_MHz": 2.81, "highest_NQR_line_MHz": 1.6}, "Ni6": {"Vzz_1e21_V_per_m2": 0.72, "asymmetry": 0.4, "Vzz_axis": "at 29° to its shortest bond (to Ni)", "isotope": "61Ni", "quadrupole_coupling_size_MHz": 2.84, "highest_NQR_line_MHz": 1.45}, "Ni7": {"Vzz_1e21_V_per_m2": -1.31, "asymmetry": 0.84, "Vzz_axis": "at 80° to its shortest bond (to Ni)", "isotope": "61Ni", "quadrupole_coupling_size_MHz": 5.13, "highest_NQR_line_MHz": 2.85}, "Rh": {"Vzz_1e21_V_per_m2": 0.9, "asymmetry": 0.79}}}, "structure": {"cell": {"a": 4.33, "b": 6.132, "c": 6.624, "alpha": 108.18, "beta": 96.28, "gamma": 89.92}, "sites": [["Ni", "1a", 0, 0, 0], ["Ni", "2i", 0.136, 0.2722, 0.8081], ["Ni", "2i", 0.2018, 0.405, 0.1969], ["Ni", "2i", 0.2727, 0.5352, 0.6033], ["Ni", "2i", 0.3339, 0.6674, 0.9981], ["Ni", "2i", 0.4007, 0.7958, 0.3941], ["Ni", "2i", 0.4679, 0.9355, 0.805], ["Rh", "2i", 0.0687, 0.1383, 0.3986]], "relaxed_in": "r²SCAN", "starting_structure": "a calculated one from the Alexandria database"}, "ground_state": {"method": "r²SCAN", "program": "our DFT code", "energy_above_hull_meV_per_atom": 7, "magnetic_order": "ferromagnetic"}, "notes_on_the_results": {"notes": ["By Löwdin's projections, Ni3's d orbitals hold 8.78 electrons, and dxy + dx²−y² − (dxz + dyz)/2 − dz² is +0.02, with z along the axis of Vzz; Ni4's d orbitals hold 8.77 electrons, and dxy + dx²−y² − (dxz + dyz)/2 − dz² is −0.03, with z along the axis of Vzz; Ni7's d orbitals hold 8.77 electrons, and dxy + dx²−y² − (dxz + dyz)/2 − dz² is −0.03, with z along the axis of Vzz. These counts move charge from anions to cations, so they compare only between sites with like neighbours, and to about 0.03 electron. A positive imbalance makes Vzz more positive, but uneven p orbitals, which aren't counted, often outweigh it.", "The gradient at Ni1, Ni2, Ni3, Ni4, Ni5, Ni6 and Ni7 is less sure than the known error says. In our repeats of gradients over 0.3 × 10²¹ V/m² that passed our other checks, our DFT code's and VASP's sizes differed by over a quarter at 17 of 48 sites of Ni and 12 of 44 of Ir, against 4% of all others.", "At Rh, a coarser mesh of k-points may change the gradient by up to a quarter, or by 0.04 × 10²¹ V/m² where it is small.", "Where the asymmetry is near 1, Vzz's sign and axis say little.", "The remaining notes are on the crystal's structure and ground state.", "The ground state leaves out spin–orbit coupling, which is strong on Rh, and can change or remove the moments, and with them the order and any gap."]}, "run_times": {"this_property": ["Our DFT code, r²SCAN single point with electric field gradients, 2 runs (15 atoms, spin-polarised): 3.2 min (560 k-points) and 7.8 min (1,260 k-points) on 16 vCPUs (AMD EPYC).", "Our DFT code, r²SCAN single point (15 atoms, 560 k-points, spin-polarised): 4.5 min on 16 vCPUs (AMD EPYC).", "Together these used 4.1 vCPU-hours."]}}